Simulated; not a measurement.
{"formula": "InTa4Se4S4", "space_group": "F-43m", "property": "Bader charges", "method": {"name": "r²SCAN, with Bader's analysis of the density", "program": "our DFT code", "known_error": "In our tests on over 100 crystals, our DFT code's and VASP's mean charges of an element differed by 0.01 e in the median, and by about 0.3 e at most, in perchlorates, where our DFT code's match a calculation with all the electrons."}, "notes": ["A Bader charge is not an oxidation state: in a salt it's usually smaller, and in an alloy it also counts how the atoms share the space.", "Our own script averages the atoms' charges, and gives any maximum of the density on a bond between two like atoms of a non-metal or metalloid to those atoms.", "Electrons between the atoms, as in an electride, count as an atom's unless the density has a maximum there.", "The values leave out spin–orbit coupling."], "caution": "The crystal's structure or ground state is in some doubt; see the notes after the results.", "values": {"mean_charges_e": {"In": 1.15, "Ta": 1.66, "Se": -0.92, "S": -1.03}, "mean_basin_volumes_Å3": {"In": 20.0, "Ta": 13.8, "Se": 26.9, "S": 26.1}}, "structure": {"cell": {"a": 10.472}, "sites": [["In", "4a", 0, 0, 0], ["Ta", "16e", 0.3994, 0.3994, 0.3994], ["Se", "16e", 0.1397, 0.1397, 0.1397], ["S", "16e", 0.627, 0.627, 0.627]], "relaxed_in": "r²SCAN", "starting_structure": "a calculated one, made by putting other elements into a structure from the Materials Project or the Crystallography Open Database and relaxing it with the learned potential PET-OMat"}, "ground_state": {"method": "r²SCAN", "program": "our DFT code", "energy_above_hull_meV_per_atom": 36, "magnetic_order": "ferromagnetic", "kind_of_order_is_decided_in_this_method": false}, "notes_on_the_results": {"notes": ["The remaining notes are on the crystal's structure and ground state.", "The magnetic order is undecided, since no order with opposed spins was tried. DFT often gives a metal weak moments that the real one lacks, so this one's may not be real.", "The ground state's Fermi level lies about 0.2 eV above a gap of about 0.6 eV, with 1 electron between them for every 13 atoms."]}, "run_times": {"this_property": ["Our DFT code, r²SCAN single point with Bader charges (13 atoms, 7×7×7 k-mesh, spin-polarised): 1.9 min on 4 vCPUs (AMD EPYC)."]}}